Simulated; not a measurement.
{"formula": "ZrRu6Ga5", "space_group": "Cmmm", "property": "orbital make-up of the electronic states", "method": {"name": "r²SCAN, with Löwdin's projections of the states", "program": "our DFT code", "known_error": "In our tests on 61 crystals, our DFT code and VASP agreed within 0.05 eV on a centre and 1 point on a share nine times in ten, but another choice of orbitals often changes a share by 10 to 60% of itself, and typically moves a centre by 0.1 eV, or by 0.3 for an early metal's d and 0.7 for a metal's p."}, "notes": ["Our DFT code projects the states on free atoms' orbitals, made orthogonal by Löwdin's method, and our own script averages over energy, so counts and shares are approximate.", "A shell's centre is the mean energy of the middle 80% of its filled states, over all its element's atoms, and its marks are the means around their 10% and 90% points. Its count includes its share of the bonds, so a formally empty shell has one too.", "Energies are from the Fermi level, and states are counted down to −12 eV, or −17 for Zr 4d, Ga 4s and Ga 4p. A shell may have gaps between its marks, so its centre is a mean and needn't be a level. Weight in a distant band can pull a mark far out, and the centre too.", "Densities of states are of both spins, and are converged to about 5%, except beside narrow peaks and in dips. Those at the Fermi level are averaged over about 0.1 eV, so beside a steep edge they take in its tail.", "The rest of the states lies in shells that aren't named, such as most elements' outer s, or in no orbital, as between the atoms. Most metals' empty p shells aren't projected on, so their neighbours' counts and shares take in part of that weight."], "caution": "The crystal's structure or ground state is in some doubt; see the notes after the results.", "values": {"filled_shells": {"Zr 4d": {"electrons_per_atom": 2.9, "centre_eV": -2.8, "lower_mark_eV": -5.7, "upper_mark_eV": -1.1}, "Ru 4d": {"electrons_per_atom": 7.4, "centre_eV": -2.08, "lower_mark_eV": -4.6, "upper_mark_eV": -0.4}, "Ga 4s": {"electrons_per_atom": 1.0, "centre_eV": -7.29, "lower_mark_eV": -9.2, "upper_mark_eV": -4.0}, "Ga 4p": {"electrons_per_atom": 2.1, "centre_eV": -3.65, "lower_mark_eV": -7.3, "upper_mark_eV": -1.1}}, "states_at_the_fermi_level_per_eV_per_atom": 0.78, "mean_states_per_eV_per_atom_in_ranges_from_the_fermi_level": {"−1.5 to 0 eV": 1.09, "−0.3 to 0 eV": 0.94, "0 to 0.3 eV": 0.55, "0 to 1.5 eV": 0.26}, "shares_at_the_fermi_level_percent": {"Ru 4d": 84, "Ga 4p": 8, "Zr 4d": 2, "Ga 4s": 1, "the rest": 4}, "states_at_the_fermi_level_per_eV_per_atom_of_its_element": {"Zr 4d": 0.22, "Ru 4d": 1.32, "Ga 4s": 0.024, "Ga 4p": 0.16}}, "structure": {"cell": {"a": 4.316, "b": 12.871, "c": 6.094}, "sites": [["Zr", "2a", 0, 0, 0], ["Ru", "4l", 0, 0.5, 0.2656], ["Ru", "8n", 0, 0.1737, 0.2544], ["Ga", "2d", 0, 0, 0.5], ["Ga", "4i", 0, 0.338, 0], ["Ga", "4j", 0, 0.3353, 0.5]], "relaxed_in": "r²SCAN", "starting_structure": "a calculated one from the Alexandria database"}, "ground_state": {"method": "r²SCAN", "program": "our DFT code", "energy_above_hull_meV_per_atom": 0, "magnetic_order": "ferromagnetic", "kind_of_order_is_decided_in_this_method": false}, "notes_on_the_results": {"notes": ["Within 1.5 eV of the Fermi level the density of states, per eV and atom and averaged over about 0.1 eV, is highest (1.34) at −0.65 eV. Within 1.5 eV of the Fermi level it is lowest (0.14) at +1.20 eV.", "The remaining notes are on the crystal's structure and ground state.", "The magnetic order is undecided, since the lowest states are too close to rank with confidence. DFT often gives a metal weak moments that the real one lacks, so this one's may not be real."]}, "run_times": {"this_property": ["Our DFT code, r²SCAN single point with density of states, 3 runs (12 atoms, 2,816-point k-mesh for the density of states, spin-polarised): from 2.8 min (486 k-points) to 4.2 min (1,521 k-points) on 16 vCPUs (AMD EPYC), summing to 11 min."]}}